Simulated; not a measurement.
{"formula": "CuZn3InS5", "space_group": "P1", "property": "point defect", "of": {"defect": "Zn on In's site", "site": ["In", "1a", 0.499, 0.0616, 0.7994]}, "method": {"name": "HSE06 supercell at one k-point, with the atoms held where r²SCAN left them after a search in PBEsol, and corrected for its size", "program": "VASP 6.6.1, with our DFT code for the band gap and the permittivities, and pydefect 0.10.1 for the correction"}, "notes": ["Charges from +1 to −1 were calculated, in a supercell of 80 atoms whose images lie 12.0 Å apart. There, at one mean-value k-point, away from Γ, VASP relaxed eleven defect structures with PBEsol, and then, with r²SCAN, the best at each charge that the defect held. A relaxation stops, often at its first step in the second functional, once it is predicted to gain under 4 meV more in the first or 8 meV in the second, and that gain is counted. One that runs out of steps may have up to 50 meV left. The size correction (after Kumagai and Oba) uses a static permittivity of 8.9 to 9.6 by axis. Of two sites it is on the one that is lowest at a charge of −1, by 0.13 eV in PBEsol. Its other charges were started only there, and on another site its levels may differ.", "Only the nearest neighbours are listed, so longer bonds may be left out.", "The remaining notes are on the crystal's structure and ground state.", "r²SCAN puts Cu's and Ag's filled d levels too high, so such a compound's gap is typically 0.6 to 1.1 eV too narrow, and can close."], "caution": "Some of these results are doubtful; see the notes after them.", "values": {"host_band_gap_eV": 2.18, "stable_charges": [0, -1], "transition_levels": [{"charges": "0/-1", "above_valence_band_eV": null, "below_conduction_band_eV": null}]}, "structure": {"cell": {"a": 6.321, "b": 6.658, "c": 10.172, "alpha": 109.11, "beta": 90.02, "gamma": 89.97}, "sites": [["Cu", "1a", 0, 0, 0], ["Cu", "1a", 0.4993, 0.8712, 0.3973], ["Zn", "1a", 0.0033, 0.2028, 0.4015], ["Zn", "1a", 0.4972, 0.265, 0.2067], ["Zn", "1a", 0.496, 0.4629, 0.5892], ["Zn", "1a", 0.4987, 0.6697, 0.0017], ["Zn", "1a", 0.9903, 0.4022, 0.7944], ["Zn", "1a", 0.9972, 0.7995, 0.598], ["In", "1a", 0.499, 0.0616, 0.7994], ["In", "1a", 0.9978, 0.5984, 0.1997], ["S", "1a", 0.3627, 0.9988, 0.0099], ["S", "1a", 0.3657, 0.4143, 0.7971], ["S", "1a", 0.3674, 0.7907, 0.5868], ["S", "1a", 0.3694, 0.1957, 0.3999], ["S", "1a", 0.3907, 0.6001, 0.2006], ["S", "1a", 0.8624, 0.88, 0.4077], ["S", "1a", 0.8675, 0.2478, 0.1984], ["S", "1a", 0.8677, 0.6714, 0.9895], ["S", "1a", 0.8672, 0.4698, 0.5974], ["S", "1a", 0.8913, 0.0678, 0.8014]], "relaxed_in": "r²SCAN", "starting_structure": "a calculated one from the Materials Project"}, "ground_state": {"method": "r²SCAN", "program": "our DFT code", "energy_above_hull_meV_per_atom": 11, "magnetic_order": "none"}, "notes_on_the_results": {"notes": ["VASP then ran HSE06 on two of the defect's structures and on the perfect cell, with the atoms held. Those are the states that were stable in r²SCAN or might become so, and the hybrid hasn't tested any other charge. The valence-band top is the perfect cell's highest level, moved by r²SCAN's step from its k-point to the true top, and the gap of 2.2 eV is HSE06's by our DFT code.", "A carrier is widely spread in the hybrid. In so small a cell its exchange with itself and the size correction then make its level too deep, so that isn't settled. In our tests such acceptors came out 0.15 to 0.35 eV deeper than measured.", "As the Fermi level rises through the gap, the defect's charge goes from 0 to −1. (0/−1) isn't settled, and came out 0.15 eV above the valence-band top and 2.02 eV below the conduction-band bottom. No positive state was found to be stable in the gap.", "Counting from the valence-band top, the study from r²SCAN's energies, in the same gap, has (0/−1) shallow, about 0.14 eV from the valence-band top by a hydrogen-like model.", "At a charge of −1, it has 4 S at 2.34 to 2.39 Å, where In had 4 S at 2.46 to 2.50 Å. At a charge of 0, with one unpaired electron and 31% of the atoms' spin on three Cu, it has 4 S at 2.32 to 2.36 Å, where In had 4 S at 2.46 to 2.50 Å.", "At a charge of 0 a carrier has a wide orbital, which in so small a cell gains up to 0.08 eV too much by exchange with itself, so it may be bound that much less."], "on_the_method": {"known_error": "This sort of defect wasn't checked systematically, but donors' levels deeper than 0.1 eV were 0.3 eV from measured ones on average, and anion vacancies' 0.5 eV."}}, "run_times": {"this_property": ["Our DFT code, r²SCAN single point (20 atoms, 24 k-points): 15 s on 4 vCPUs (AMD EPYC 9R45).", "Our DFT code, HSE06 single point (20 atoms, 36 k-points): 3.3 min on 32 vCPUs (AMD EPYC).", "Our DFT code, r²SCAN single point with band energies (20 atoms, 75 k-points, bands at 4 k-points): 21 s on 16 vCPUs (AMD EPYC).", "Our DFT code, r²SCAN DFPT Γ-point phonons, permittivity and Born charges with their ground state (20 atoms, 60 k-points, further k-points of its own for the field's response): 7.4 min on 16 vCPUs (AMD EPYC).", "pydefect, finite-size charge corrections, 11 runs: 2 to 3 s each on 4 vCPUs (AMD EPYC), summing to 23 s.", "Its runs, timed or not, include those on the perfect crystal, and the semilocal search for the defect's structures."]}}